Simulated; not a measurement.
{"material": "amorphous Si₆₃Ba₃₇ oxide", "nominal_atomic_percent": {"Ba": 14.07, "O": 61.98, "Si": 23.95}, "how_its_cells_were_made": "The learned potential PET-MAD-S 1.6 cooled 6 melts of about 100 atoms (starting temperature 3900 to 4200 K) at 86 to 93 K/ps, with its pressure corrected to DFT's, to 45% of their starting temperature, and then to 300 K in a few ps. VASP, in r²SCAN+rVV10 without spin, then relaxed each glass's atoms and volume at 0 K. Springs kept the hot anions from pairing. So fast a quench leaves more disorder than a real glass has, and the composition may really crystallise or unmix.", "cell": "Number 3 of 6. One cell's values scatter about the glass's.", "atoms_in_the_cell": {"Ba": 14, "O": 62, "Si": 24}, "structure": {"method": "A learned potential's quench, last relaxed in r²SCAN+rVV10 by our DFT code.", "cubic_cell_side_angstrom": 11.588, "positions_angstrom": {"Ba": [[6.47, 3.26, 0.97], [9.51, 9.51, 10.82], [6.07, 11.04, 7.43], [6.73, 7.13, 1.24], [2.58, 9.15, 2.29], [8.6, 5.13, 9.23], [10.82, 1.61, 7.72], [5.73, 11.25, 0.65], [11.37, 6.84, 2.99], [9.69, 1.17, 3.0], [2.54, 2.02, 3.68], [8.11, 4.75, 4.9], [4.25, 5.37, 9.57], [3.94, 6.45, 5.19]], "O": [[7.49, 2.45, 3.6], [9.9, 7.81, 7.79], [8.6, 5.3, 0.26], [10.36, 0.43, 5.4], [2.24, 5.41, 0.02], [2.17, 4.18, 2.01], [5.14, 8.68, 9.21], [11.32, 4.92, 0.86], [0.88, 9.77, 10.21], [1.16, 2.86, 11.47], [4.11, 0.64, 8.16], [3.09, 6.6, 2.53], [4.68, 8.67, 0.25], [7.49, 8.81, 8.0], [9.32, 0.06, 9.08], [0.85, 3.9, 6.19], [6.53, 3.91, 10.01], [9.99, 10.01, 3.72], [5.04, 1.73, 2.95], [1.6, 0.35, 8.98], [6.61, 0.0, 4.29], [2.14, 2.65, 8.09], [4.32, 11.1, 5.31], [3.44, 10.41, 10.34], [8.09, 7.57, 5.74], [9.54, 8.31, 1.66], [9.81, 3.78, 6.69], [5.69, 4.65, 5.9], [5.21, 1.82, 10.65], [0.92, 8.04, 0.59], [10.76, 5.87, 5.3], [11.5, 9.59, 5.8], [4.93, 9.98, 2.87], [6.3, 6.75, 3.98], [2.8, 5.27, 7.49], [2.03, 11.04, 4.07], [9.01, 9.92, 6.25], [3.44, 3.29, 5.93], [5.11, 3.1, 8.03], [0.98, 7.76, 7.25], [7.69, 8.85, 3.37], [8.46, 10.73, 1.64], [7.12, 1.57, 8.75], [4.71, 5.12, 0.96], [9.96, 3.0, 9.85], [5.96, 9.15, 5.22], [1.64, 7.88, 4.62], [10.85, 1.0, 11.46], [0.59, 1.54, 2.11], [2.73, 7.9, 10.12], [9.49, 4.95, 2.74], [7.03, 10.85, 10.1], [2.48, 9.63, 6.39], [0.07, 7.4, 9.7], [1.77, 0.26, 0.06], [5.74, 2.02, 5.62], [9.56, 2.97, 0.96], [8.24, 1.36, 11.15], [6.34, 6.46, 8.5], [2.14, 0.68, 6.39], [11.24, 5.55, 7.92], [7.49, 7.86, 10.46]], "Si": [[11.38, 7.14, 8.12], [1.23, 8.67, 5.93], [4.04, 8.88, 10.4], [2.28, 3.87, 6.99], [1.18, 8.18, 10.64], [9.69, 4.62, 1.2], [1.21, 4.29, 0.64], [11.03, 4.8, 6.43], [6.62, 7.9, 9.11], [7.94, 0.51, 9.73], [8.68, 8.5, 6.95], [8.94, 9.5, 2.54], [10.24, 10.45, 5.29], [2.64, 1.09, 7.92], [3.22, 5.45, 1.45], [9.69, 2.13, 11.13], [5.92, 2.54, 9.4], [5.43, 10.44, 4.29], [0.71, 1.42, 0.54], [5.07, 3.29, 6.4], [1.93, 11.01, 10.26], [2.69, 10.99, 5.5], [6.21, 1.62, 4.07], [7.0, 8.04, 4.58]]}}, "density": {"method": "The volume that VASP's r²SCAN+rVV10 gave after the learned potential's quench.", "known_error": "It was 4% from the measured density (root mean square) in 45 oxide glasses and dense films.", "g_per_cm3": 3.83}, "thermal_conductivity": {"method": "Calculated by the harmonic theory of Allen and Feldman, in r²SCAN+rVV10 without spin, by our plane-wave PAW DFT code. That relaxed the cell's atoms again at its volume, to 0.003 eV/Å, and found its force constants by perturbation theory, at 500 eV and Γ. They were interpolated to 4×4×4 wavevectors, with the long-ranged forces of the Born charges. A mode's diffusivity sums its couplings to the others by the heat flux, and we gave that sum's delta function a Gaussian's standard deviation of 1.2 meV, which is four spacings of the lower half of the modes. The modes have Bose–Einstein statistics, and the structure is frozen at every temperature. Anharmonicity, the long free paths of sound waves, any electrons' heat and a film's interfaces are left out.", "known_error": "It usually reads low, and it failed its check on films. For about 55 bulk oxide glasses at room temperature, it gave a median 0.8 of the measured value, and 0.65 to 1.1 for eight in ten. About a quarter of those were measured as diffusivities, which we multiplied by our own heat capacities. For 19 oxide and nitride films the median was 0.8 too, but that range was 0.5 to 1.6, and it predicted the changes between one laboratory's films no better than assuming none. In–Zn and In–Ga–Zn oxides read 0.45 to 0.75, and no oxide of Hf or Zr could be checked. Other temperatures are nearly unchecked, and the cold values can be much lower still, as Si₃N₄'s was at 100 K.", "at_300_k_w_per_m_k": 0.51, "along_x_y_and_z_at_300_k_w_per_m_k": [0.577, 0.506, 0.446], "by_temperature_w_per_m_k": {"100 K": 0.306, "150 K": 0.385, "200 K": 0.439, "250 K": 0.479, "300 K": 0.51, "400 K": 0.553, "500 K": 0.581, "600 K": 0.599}}, "dielectric_response": {"method": "Perturbation theory in r²SCAN+rVV10 by our DFT code, on a shifted 2×2×2 mesh, with the ions' part from the harmonic modes at Γ. One soft mode can dominate that part in a cell.", "known_error": "These weren't themselves checked against measurements. In 356 oxide cells both constants were a median 2% above those of a method in VASP, whose static constant erred by about 25% against measured oxides. That one was 1.6 to 1.8 times too high for five of nine films with much La or Zr, and only 0.4 to 0.6 of the four highest measured constants, those of Nb₂O₅, SrTa₂O₆, LaLuO₃ and a bismuth borate.", "electronic_dielectric_constant": 2.68, "static_dielectric_constant": 8.89, "mean_born_charges_e": {"Ba": 2.62, "O": -1.79, "Si": 3.09}}, "run_times": ["r²SCAN+rVV10 relaxation, perturbation theory with a field and Allen–Feldman sums in our DFT code (100 atoms): 438 s on 16 vCPUs (AMD EPYC)."]}